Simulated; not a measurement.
{"formula": "Y3GaO6", "space_group": "Cmc2_1", "property": "core-level shift in X-ray photoemission", "of": {"line": "O 1s", "reference": "IrO₂, in space group 136"}, "method": {"name": "r²SCAN without spin–orbit coupling, with a core electron taken out of one atom in a supercell of 40 atoms, and the valence electrons relaxed (ΔSCF). Our own script subtracts the reference crystal's result", "program": "VASP 6.6.1, with our DFT code and pydefect 0.10.1 for a charged supercell's images", "known_error": "In our tests on 16 lines of oxides with a gap, 11 shifts were 0.4 to 1.5 eV above the measured ones, by 1.1 on average, and the others, which were Ti's and those of the narrow-gap Bi₂O₂Se, were up to 0.8 below them."}, "notes": ["The hole leaves the supercell charged. The screening part includes a correction of +0.67 eV for its periodic images, with the electrons' permittivity of 3.8 to 3.9 that our DFT code gives in r²SCAN.", "Counted from the valence band's top, as the known error's measurements of such crystals are too, a shift tells as much of that top as of the atom's charge. Counted from the Fermi level, as most spectra are, the line would lie higher by up to that top's real distance from the conduction band. The top is r²SCAN's, whose error differs between kinds of state, so a small shift between two crystals with unlike tops may be the functional's.", "The sites of O are numbered as the structure lists them, and a value without a site is the mean over its atoms.", "A positive shift is a higher binding energy than the reference's. The initial-state part is from the level's depth in the ground state, and the screening part is positive where the hole is screened less well than in the reference. Satellites, vibrations and surfaces are left out.", "The level's depth is from the crystal's own cell, and the screening part from two runs of the supercell with the same settings, with the hole and without. There the hole's atom is a species of its own, and the others may have softer PAW files.", "The reference was calculated at its measured structure.", "The remaining notes are on the crystal's structure and ground state.", "The gap in r²SCAN is typically 20 to 30% too narrow, by our tests."], "values": {"binding_energy_from_the_valence_band_top_eV": 527.91, "binding_energy_shift_eV": -2.09, "initial_state_part_eV": -3.82, "screening_part_eV": 1.73, "binding_energy_from_the_valence_band_top_by_site_eV": {"O1": 528.36, "O2": 528.1, "O3": 528.01, "O4": 527.49}, "binding_energy_shift_by_site_eV": {"O1": -1.64, "O2": -1.9, "O3": -1.99, "O4": -2.51}, "initial_state_part_by_site_eV": {"O1": -3.41, "O2": -3.52, "O3": -3.75, "O4": -4.25}, "screening_part_by_site_eV": {"O1": 1.77, "O2": 1.61, "O3": 1.77, "O4": 1.74}, "counted_from": "the valence band's top", "reference_counted_from": "the Fermi level"}, "structure": {"cell": {"a": 8.845, "b": 11.095, "c": 5.403}, "sites": [["Y", "4a", 0, 0.1023, 0], ["Y", "8b", 0.1933, 0.3946, 0.0467], ["Ga", "4a", 0, 0.3068, 0.5786], ["O", "4a", 0, 0.2849, 0.2421], ["O", "4a", 0, 0.4601, 0.7219], ["O", "8b", 0.1575, 0.2361, 0.7565], ["O", "8b", 0.1604, 0.0167, 0.2742]], "relaxed_in": "r²SCAN", "starting_structure": "a calculated one from the Materials Project"}, "ground_state": {"method": "r²SCAN", "program": "our DFT code", "energy_above_hull_meV_per_atom": 1, "magnetic_order": "none"}, "run_times": {"this_property": ["Our DFT code, r²SCAN DFPT permittivity and Born charges with their ground state (20 atoms, 48 k-points, 96-point k-mesh for the field's response in a reduced basis): 68 s on 16 vCPUs (AMD EPYC).", "pydefect, image-charge correction: 2 s on 4 vCPUs (AMD EPYC).", "Its runs, timed or not, include those on its reference."]}}